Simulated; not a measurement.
{"formula": "Ba2Ir2GeSi", "space_group": "P4mm", "property": "optical response and colour of a metal", "method": {"name": "r²SCAN+rVV10", "program": "dft", "known_error": "In our tests on 21 metals, its reflectance near 633 nm missed the measured one by 4 percentage points in the median, but by 19 to 28 in copper, TiN and AuAl₂, and in an earlier test by 38 in VN."}, "notes": ["The spectrum is that of independent particles, without local fields or spin–orbit coupling. The free electrons' damping isn't calculated, but taken as 0.1 eV. The transitions between bands are smeared by 0.1 eV, and their lifetimes, which would smooth peaks and dips, are left out.", "Local fields would change ε most for light polarised perpendicular to its layers."], "caution": "Some of these results are doubtful; see the notes after them.", "values": {"unscreened_plasma_energy_of_free_electrons_eV": null, "reflectance_percent": null, "colour_CIELAB": null}, "structure": {"cell": {"a": 4.148, "c": 9.727}, "sites": [["Ba", "1a", 0, 0, 0], ["Ba", "1b", 0.5, 0.5, 0.4129], ["Ir", "2c", 0.5, 0, 0.7097], ["Ge", "1a", 0, 0, 0.5712], ["Si", "1b", 0.5, 0.5, 0.8287]], "relaxed_in": "r²SCAN+rVV10", "starting_structure": "a calculated one from the Open Quantum Materials Database"}, "ground_state": {"method": "r²SCAN+rVV10", "program": "dft", "energy_above_hull_meV_per_atom": 5, "magnetic_order": "ferromagnetic", "kind_of_order_is_decided_in_this_method": false}, "notes_on_the_results": {"notes": ["The DFT code's run for the spectrum lost most of the crystal's weak moments, so these figures aren't those of its magnetic state. They aren't given as values.", "The free electrons' plasma energy is 2.71 eV (2.8 across c and 2.6 along c). The mean ε₁ first rises through zero at 0.63 eV, but with an ε₂ of 16 that is too damped to count as a plasmon. The lowest zero that is sharp, or has little loss, is the plasmon at 10.91 eV.", "The transitions between bands give a mean ε₂ of 14 at 0.5 eV, 12 at 1 eV, 10 at 2 eV, 8.0 at 3 eV and 5.4 at 5 eV. Up to 8 eV, it has local peaks of 16 at 1.4 eV, 12 at 3.2 eV and 6.6 at 5.9 eV. It is already over 1 at 0.3 eV, the lowest energy that is looked at, so no onset is given. A clear window, in which it stays under 1 just above the plasmon, is looked for only where the plasmon lies under 5 eV.", "At 633 nm (1.96 eV) the mean ε is 1.5 + 10i, which carries no surface plasmon at this wavelength, so that the quality −ε₁/ε₂ counts as 0, and a flat surface reflects 41%, as a mean over polarisations. By axis, ε is 2.8 + 12i across c and −1.2 + 6.4i along c. By axis it reflects 42% across c and 39% along c, a contrast of 3 points.", "It reflects 28% at 450 nm, 38% at 550 nm and 44% at 650 nm, with a dip to 27% at 443 nm. In daylight that is a lightness L* of 67, with a* = 2 (red is positive and green negative) and b* = 11 (yellow is positive and blue negative), for a chroma of 11.", "An opaque piece absorbs 58% of sunlight (AM1.5G), and a free film 10 nm thick, with its ε averaged over directions, would pass 44% of daylight.", "A sphere of it in water, far smaller than the wavelength, has a cross-section for absorption, in μm² for each μm³, of 19 from 400 to 700 nm and 7.3 from 700 to 1350 nm, as means over photon energy. Between 0.5 and 5 eV its most prominent peak is at 2.36 eV, where it is 25 and ε is −0.53 + 4.7i for the polarisation that absorbs most. By 5 eV it has risen further, to 52. The sphere's plasmon needs ε₁ near −3.5 and a small ε₂.", "From 800 to 2500 nm the transitions between bands give a mean ε₂ of 14. Within that range their ε₂ is 14 at 0.5 eV, 15 at 0.75 eV, 12 at 1 eV, 16 at 1.25 eV and 16 at 1.5 eV.", "From 6.47 eV to 7.54 eV, ε₁ is negative for one polarisation and positive for another, and that is the widest of several such stretches. But to count as hyperbolic it has to be larger in size than ε₂ in both, and no such range is 0.05 eV wide. Within that stretch it comes nearest at 7.19 eV, where ε is 0.76 + 3.4i across c and −0.67 + 2.9i along c.", "The remaining notes are on the crystal's structure and ground state.", "The magnetic order is undecided, since a rougher run with opposed spins, which are slight within the atomic spheres, ended near or below parallel spins and wasn't followed up. DFT often gives a metal weak moments that the real one lacks, so this one's may not be real.", "The moments vanish in a run with spin–orbit coupling, so the magnetic order that is given may exist only without it."]}, "run_times": {"this_property": ["r²SCAN+rVV10 single point with independent-particle optics (6 atoms, 576 k-points, 67 empty bands, spin-polarised): 34 min on 4 vCPUs (AMD EPYC)."]}}